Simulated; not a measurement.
{"formula": "AgAuIn2Se4", "space_group": "I-42m", "property": "dielectric response", "method": {"name": "r²SCAN perturbation theory for the field, and r²SCAN+rVV10 finite displacements for the vibrations, at 0 K", "program": "dft", "known_error": "In our tests against measurements, in r²SCAN, electronic permittivities were typically 5% off (81 crystals)."}, "notes": ["HSE06, or a U, can also open a gap in a crystal that is really a metal, and an insulator's response then doesn't apply to it.", "The remaining notes are on the crystal's structure and ground state.", "The ground state's two gaps alone don't show whether spin–orbit coupling has inverted the bands.", "r²SCAN+rVV10 puts Cu's and Ag's filled d levels too high, so such a compound's gap is typically 0.6 to 1.1 eV too narrow, and can close."], "structure": {"cell": {"a": 5.95, "c": 12.369}, "sites": [["Ag", "2a", 0, 0, 0], ["Au", "2b", 0, 0, 0.5], ["In", "4d", 0, 0.5, 0.25], ["Se", "8i", 0.2481, 0.2481, 0.3755]], "relaxed_in": "r²SCAN+rVV10", "starting_structure": "a calculated one from the Alexandria database"}, "values": {"static_permittivity": null, "electronic_permittivity": null, "ionic_permittivity": null, "refractive_index": null, "principal_refractive_indices": null, "birefringence": null, "reflectance_below_the_gap": null, "electronic_polarisability_Å3_per_formula_unit": null, "static_permittivity_tensor": null, "electronic_permittivity_tensor": null, "born_charges_e": null, "infrared_active_frequencies_cm-1": null, "permittivity_that_each_adds": null, "other_optical_frequencies_cm-1": null, "highest_polar_longitudinal_frequency_cm-1": null}, "ground_state": {"method": "r²SCAN+rVV10", "program": "dft", "energy_above_hull_meV_per_atom": 68, "magnetic_order": "none"}, "notes_on_the_results": {"notes": ["No permittivity is given. In r²SCAN+rVV10 the crystal has no gap, so it screens a steady field completely.", "The crystal has no gap in r²SCAN+rVV10, and a separate run found one of 0.23 eV in HSE06. Band gap in HSE06, with spin–orbit coupling: 0.20 eV, against 0.23 eV without it."]}}